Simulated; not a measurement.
{"conductor": "Rh (fcc)", "boundary": "Σ13 (431)[-111] symmetric tilt boundary", "disorientation_deg": 27.8, "series": ["The resistance of grain boundaries in Rh (fcc): symmetric tilt about [-111]", "The resistance of the Σ13 (431)[-111] symmetric tilt boundary in cubic conductors"], "method": "Landauer transmission at zero bias between two semi-infinite perfect crystals, from plane-wave PAW DFT in our DFT code, in r²SCAN, PBEsol and LAK (the meta-GGA of Lebeda, Aschebrock and Kümmel), all on one structure. The junction's potential comes from a slab of 128 atoms, with about 15 Å or more of each crystal, k-points that span 38 Å or more, a Gaussian smearing of 0.1 eV and no search for lower electronic states. The program then solved that slab again with Fermi–Dirac occupations at 300 K, on k-points that it chose for an error of 1% in the resistance (162 inequivalent ones in r²SCAN, where the table of runs counts the first run's). Each crystal's potential comes from a bulk run of its own. The plane waves fade out smoothly around 450 eV in r²SCAN, 360 eV in PBEsol and 570 eV in LAK. The conductance per area, G, is averaged over the electrons' energies at 300 K, with the atoms at rest, and is summed over 369 inequivalent k-points in r²SCAN, which the program refined. With G₁ and G₂ the perfect crystals' ballistic conductances, the specific resistance is 1/G − (1/G₁ + 1/G₂)/2, a formula that takes the arriving electrons' directions to be randomised. 1 fΩ m² is 10⁻¹⁵ Ω m².", "structure_found_by": "The clean boundary is flat, ordered and at 0 K. 781 trials on interatomic potentials, ranked by the learned potential PET-MAD, proposed its forms. r²SCAN relaxed the best in a periodic bicrystal, whose boundaries are about 12 Å apart, and this is the lowest that ended soundly, or the simplest that ties with it. It was then set between two perfect crystals at r²SCAN's lattice, which were held at the offset of that bicrystal's grains, and r²SCAN relaxed the 18 Å between them again, in a slab with about 7 Å or more of each.", "tests": "On 15 ordered grain boundaries in 11 conductors, 25 Å of each crystal in the slab changed the resistance by at most 0.5%. Relaxing a region about 10 Å thicker around each of those boundaries changed its resistance by at most 2%. As a second code, SIESTA with TBtrans repeated 200 of our smaller ordered boundaries in PBEsol, on the same structures and by the same formula. Of those, 95 had a guest, and 183 were drawn at random. It gave no result on 2 more. Our DFT code's whole resistance differed from SIESTA's by a median 1.3%, and by at most 20%.", "lab_check": "This method missed its lab check. As a share of what measured polycrystals show for each boundary crossed, which is itself uncertain by up to twofold, the median resistance of clean coincidence boundaries was about 90% in Al, 20% in Cu and 20% in Ni. Against less certain measurements it was about 50% in Au and 80% in Mo. Aluminium's coherent twin resisted 9 times as much as in its one measurement, in each of two programs. Earlier studies by this method missed too, as real boundaries in bulk metals resisted more than the calculated ones.", "doubts": ["Some of these results are doubtful; see the notes after them."], "results": {"r²SCAN": {"specific_resistance_fOhm_m2": 0.42, "conductance_per_fOhm_m2": 1.173, "perfect_crystal's_ballistic_conductance_per_fOhm_m2": 2.31, "percent_of_channels_reflected": 49.3, "program's_estimate_of_the_k_sum's_error_in_the_conductance_percent": 0.8}, "PBEsol": {"specific_resistance_fOhm_m2": 0.421, "conductance_per_fOhm_m2": 1.168, "perfect_crystal's_ballistic_conductance_per_fOhm_m2": 2.3, "percent_of_channels_reflected": 49.2, "program's_estimate_of_the_k_sum's_error_in_the_conductance_percent": 0.8}, "LAK": {"specific_resistance_fOhm_m2": 0.418, "conductance_per_fOhm_m2": 1.181, "perfect_crystal's_ballistic_conductance_per_fOhm_m2": 2.33, "percent_of_channels_reflected": 49.4, "program's_estimate_of_the_k_sum's_error_in_the_conductance_percent": 0.7}}, "range_across_methods_as_percent_of_their_mean": 0.7, "resistivity_that_one_such_boundary_across_a_line_every_10_nm_would_add_uOhm_cm": {"r²SCAN": 4.2, "PBEsol": 4.21, "LAK": 4.18}, "copper_calculated_likewise": {"boundary": "Σ13 (431)[-111] symmetric tilt boundary", "specific_resistance_fOhm_m2": {"r²SCAN": 0.142, "PBEsol": 0.141, "LAK": 0.147}, "this_boundary's_over_that": {"r²SCAN": 3.0, "PBEsol": 3.0, "LAK": 2.8}}, "the_boundary": {"about": "In r²SCAN, for the clean boundary in the periodic bicrystal. A bond joins atoms within 3.24 Å. An atom is disturbed if its neighbours lie, as a root mean square, over a tenth of the shortest bond from their places in either grain.", "lattice_constants_A": [3.801, 3.801, 3.801], "energy_J_m2": 1.578, "excess_volume_A3_per_A2": 0.29, "repeat's_area_A2": 36.8, "the_boundary's_plane_is": "a glide plane", "disturbed_atoms_per_nm2": 38.0, "net_bonds_missing_per_nm2": 21.7, "shortest_distances_A": {"bicrystal": {"Rh–Rh": 2.48}, "bulk": {"Rh–Rh": 2.69}}}, "its_electrons": {"method": "r²SCAN", "percent_reflected_at_0.15_eV_below_the_Fermi_level_at_it_and_0.15_eV_above": [50, 49, 50], "least_and_most_Bader_charge_e": {"between_the_crystals": {"Rh": [-0.02, 0.01]}, "in_the_lower_crystal": {"Rh": 0.0}}}, "structure": {"repeat_in_the_plane_A": [[6.5829, 0.0, 0.0], [2.1943, 5.5944, 0.0]], "lower_crystal": {"fills_the_heights_below_A": 3.126, "vectors_A": [[2.1943, 5.5944, 0.0], [-6.5829, 0.0, 0.0], [-2.1943, 1.5062, 0.3727]], "atoms_A": [["Rh", 4.937, 4.841, 5.921]]}, "atoms_between_A": [["Rh", 4.934, 5.491, 3.307], ["Rh", 0.541, 1.401, 3.678], ["Rh", 4.931, 2.909, 4.055], ["Rh", 2.737, 4.41, 4.442], ["Rh", 4.929, 0.325, 4.809], ["Rh", 2.736, 1.833, 5.179], ["Rh", 7.122, 3.339, 5.541], ["Rh", 4.929, 4.842, 5.909], ["Rh", 0.544, 0.758, 6.288], ["Rh", 4.932, 2.273, 6.656], ["Rh", 2.732, 3.771, 7.041], ["Rh", 7.122, 5.273, 7.405], ["Rh", 2.731, 1.177, 7.786], ["Rh", 7.127, 2.686, 8.15], ["Rh", 4.929, 4.202, 8.533], ["Rh", 0.543, 0.107, 8.924], ["Rh", 4.943, 1.633, 9.237], ["Rh", 2.748, 3.116, 9.631], ["Rh", 7.101, 4.607, 10.022], ["Rh", 2.774, 0.533, 10.395], ["Rh", 7.161, 2.124, 10.78], ["Rh", 4.853, 3.468, 11.21], ["Rh", 2.648, 4.893, 11.489], ["Rh", 5.028, 1.015, 11.699], ["Rh", 1.737, 1.015, 12.73], ["Rh", 5.94, 4.893, 12.94], ["Rh", 1.561, 3.468, 13.219], ["Rh", 3.869, 2.124, 13.648], ["Rh", 6.065, 0.533, 14.033], ["Rh", 3.809, 4.607, 14.406], ["Rh", 6.039, 3.116, 14.798], ["Rh", 1.652, 1.633, 15.191], ["Rh", 3.835, 0.107, 15.505], ["Rh", 1.637, 4.202, 15.895], ["Rh", 3.836, 2.686, 16.278], ["Rh", 6.022, 1.177, 16.643], ["Rh", 3.83, 5.273, 17.024], ["Rh", 6.024, 3.771, 17.387], ["Rh", 1.641, 2.273, 17.772], ["Rh", 3.835, 0.758, 18.14], ["Rh", 8.221, 4.842, 18.519], ["Rh", 3.831, 3.339, 18.887], ["Rh", 6.028, 1.833, 19.25], ["Rh", 1.637, 0.325, 19.619], ["Rh", 6.028, 4.41, 19.986], ["Rh", 1.639, 2.909, 20.373], ["Rh", 3.832, 1.401, 20.751], ["Rh", 8.225, 5.491, 21.122]], "upper_crystal": {"fills_the_heights_above_A": 21.303, "vectors_A": [[-2.1943, -5.5944, 0.0], [6.5829, 0.0, 0.0], [2.1943, -1.5062, 0.3727]], "atoms_A": [["Rh", 3.84, 0.753, 18.135]]}}, "notes_on_the_results": {"doubts": ["In the transmission's longer slab r²SCAN leaves a force of 0.10 eV/Å on a relaxed atom."]}, "run_times": ["r²SCAN relaxation between two leads, in our DFT code (86 atoms): 15 s on one H200.", "r²SCAN transmission in our DFT code (128 atoms): 327 s on one H200.", "PBEsol transmission in our DFT code (128 atoms): 233 s on one H200.", "LAK transmission in our DFT code (128 atoms): 1,293 s on one H100."]}